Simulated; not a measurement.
{"formula": "RbRhAs", "space_group": "P4/nmm", "property": "plasma frequency and Fermi velocity", "method": {"name": "r²SCAN+rVV10", "program": "The DFT code and BoltzTraP2 26.3.1", "known_error": "In our tests on 28 metals, its plasma frequencies missed the measured ones by 13% in the median and were mostly too high, most of all in the magnets Fe and FeSn, at 1.7 and 2.6 times the measured."}, "notes": ["BoltzTraP2 interpolated the bands from 126 irreducible k-points. The sums over the Fermi surface are at 300 K, without spin–orbit coupling. The plasma frequency is Drude's, unscreened. All electrons are taken to have one mean free path λ, which isn't calculated. Correlations that make electrons heavier are left out."], "structure": {"origin_choice": 2, "cell": {"a": 4.021, "c": 11.152}, "sites": [["Rb", "2c", 0.25, 0.25, 0.2965], ["Rh", "2a", 0.75, 0.25, 0], ["As", "2c", 0.25, 0.25, 0.8772]], "relaxed_in": "r²SCAN+rVV10", "starting_structure": "a calculated one, made by putting other elements into a structure from the Materials Project or the Crystallography Open Database and relaxing it with the learned potential PET-OMat"}, "values": {"plasma_frequency_eV": 2.88, "rms_fermi_velocity_1e5_m_per_s": 4.12, "resistivity_times_mean_free_path_1e-16_ohm_m2": 25.6, "lowest_plasma_frequency_eV": 1.08, "highest_plasma_frequency_eV": 3.45, "resistivity_times_mean_free_path_along_best_axis_1e-16_ohm_m2": 18.0, "resistivity_times_mean_free_path_along_worst_axis_1e-16_ohm_m2": 164}, "ground_state": {"method": "r²SCAN+rVV10", "program": "dft", "energy_above_hull_meV_per_atom": 0, "magnetic_order": "none"}, "notes_on_the_results": {"notes": ["The plasma frequency is 3.45 eV in the ab plane and 1.08 along c, with a root mean square of 2.88. On their own k-mesh, these sums have 0.56 states per eV and atom at the Fermi level.", "The resistivity times λ is 18.0 × 10⁻¹⁶ Ω m² in the ab plane and 164 along c, with a harmonic mean of 25.6."]}, "run_times": {"this_property": ["r²SCAN+rVV10 single point with band energies (6 atoms, 256 k-points, bands at 50 k-points): 18 s on 4 vCPUs (Intel Xeon).", "r²SCAN+rVV10 single point with band energies, 2 runs (6 atoms, 256 k-points): 11 s (bands at 126 k-points) and 12 s (bands at 320 k-points) on 16 vCPUs (Intel Xeon).", "BoltzTraP2, band interpolation and Boltzmann transport, 2 runs (6 atoms, 4 bands): 3 s (50 irreducible k-points) and 3 s (126 irreducible k-points) on 4 vCPUs (Intel Xeon).", "Together these used 7.7 vCPU-minutes."]}}